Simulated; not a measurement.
{"formula": "ZnSiP2", "space_group": "I-42d", "property": "point defect", "of": {"defect": "Si on Zn's site"}, "method": {"name": "r²SCAN supercell at one k-point, searched from several starting structures in PBEsol, corrected for its size, and set against HSE06's band edges", "program": "VASP 6.6.1, with our DFT code for the band edges and the permittivity, and pydefect 0.10.1 for the correction", "known_error": "This sort of defect wasn't checked systematically, but donors' levels deeper than 0.1 eV were 0.4 eV from measured ones on average, and anion vacancies' 0.6 eV; formation energies were 0.5 eV off for Schottky and Frenkel pairs, nearly all in halides, and a like calculation of neutral oxygen vacancies was 0.8 eV off."}, "notes": ["Charges from +2 to −2 were calculated, in a supercell of 48 atoms whose images lie 10.0 Å apart. There, at one mean-value k-point, away from Γ, VASP relaxed 20 defect structures with PBEsol, and then, with r²SCAN, the best at each charge that the defect held. A relaxation stops, often at its first step in the second functional, once it is predicted to gain under 4 meV more in the first or 8 meV in the second, and that gain is counted. One that runs out of steps may have up to 50 meV left. The size correction (after Kumagai and Oba) uses a static permittivity of 11.2 to 11.3 by axis.", "The remaining notes are on the crystal's structure and ground state.", "The gap in r²SCAN is typically 20 to 30% too narrow, by our tests."], "caution": "Some of these results are doubtful; see the notes after them.", "values": {"host_band_gap_eV": 1.99, "stable_charges": [2, 1, 0], "transition_levels": [{"charges": "+2/+1", "above_valence_band_eV": 1.3, "below_conduction_band_eV": 0.68}, {"charges": "+1/0", "above_valence_band_eV": 1.92, "below_conduction_band_eV": 0.07}], "formation_energy_with_fermi_level_at_valence_band_top_eV": {"+2": -1.17, "+1": 0.13, "0": 2.05, "-1": 4.2, "-2": 6.8}, "formation_energy_with_fermi_level_in_mid_gap_eV": 0.82, "growth_for_these_energies": {"favours_the_defect": "most", "chemical_potentials_from_elements_at_0_K_eV": {"Si": 0.0, "Zn": -0.89}, "in_equilibrium_with": ["solid SiP from the Materials Project"]}, "opposite_growth": {"chemical_potentials_from_elements_at_0_K_eV": {"Si": -0.62, "Zn": -0.2}, "in_equilibrium_with": ["solid ZnP₂ from the Materials Project", "solid Zn₃P₂ from the Materials Project"], "adds_to_formation_energy_eV": 1.32}, "unpaired_electrons": {"+2": 0, "+1": 1, "0": 0}, "capture_of_a_carrier": {"charge_before": 1, "captures": "hole", "zero_phonon_line_eV": 1.3, "relaxation_energy_eV": 0.28, "mean_phonon_energy_meV": 41, "huang_rhys_factor": 6.9, "classical_barrier_to_nonradiative_capture_eV": 0.92, "emission_peak_if_radiative_eV": 1.02, "emission_width_at_300_K_eV": 0.31}}, "structure": {"cell": {"a": 5.378, "c": 10.466}, "sites": [["Zn", "4a", 0, 0, 0], ["Si", "4b", 0, 0, 0.5], ["P", "8d", 0.2668, 0.25, 0.125]], "relaxed_in": "r²SCAN", "starting_structure": "a calculated one from the Open Quantum Materials Database"}, "ground_state": {"method": "r²SCAN", "program": "our DFT code", "energy_above_hull_meV_per_atom": 0, "magnetic_order": "none"}, "notes_on_the_results": {"notes": ["Aligned by the mean electrostatic potential, HSE06's valence-band top lies 0.33 eV below r²SCAN's, and its conduction-band bottom 0.10 eV above r²SCAN's, whose gap is 1.57 eV with the supercell's settings. Unless it is said below, a deep level stays put while those edges move, so its depth changes by that edge's shift.", "No negative state was found to be stable in the gap (though the crossing (0/−1) lies only 0.16 eV inside the conduction band).", "At a charge of +2, it has 4 P at 2.30 Å, where Zn had 4 P at 2.36 Å. At a charge of +1, with one unpaired electron and 54% of the atoms' spin on one Si and two P, it has 4 P at 2.29 to 2.32 Å, where Zn had 4 P at 2.36 Å. At a charge of 0, it has 3 P at 2.26 to 2.30 Å, where Zn had 4 P at 2.36 Å (of which 1 P is now 3.44 Å away), and lies 1.2 Å off the site.", "At a charge of +1 the defect can capture a hole from the valence-band top, which frees 1.30 eV. The atoms then move, by 1.8 amu^½ Å in mass-weighted distance, and give 0.28 eV to phonons, so the emission peaks at 1.02 eV. Of that relaxation, 0.03 eV is the correction for the cell's size, mostly for the ions' polarisation beyond it. The motion and its forces are only those within the cell. By the forces that set off that motion, the phonons' mean energy is 41 meV, and so the Huang–Rhys factor is 6.9. That makes the band 0.25 eV wide at half its height in the cold, and 0.31 eV at 300 K. The two states' parabolas cross 0.92 eV up, which is the classical barrier to capture without light. Any error in HSE06's gap passes into these energies. Stiff modes rule the phonons' mean energy, so the Huang–Rhys factor is a lower bound. In our tests in GaN, this method's emission peaks were 0.15 to 0.9 eV too low.", "With the Fermi level less than 0.58 eV above the valence-band top its energy is below zero, so it would form until it had pushed the Fermi level back.", "At a charge of −1 and −2, where it isn't stable, the last carriers may be the band's own, which only so small a cell holds near the defect. Only the nearest neighbours are listed, so longer bonds may be left out."]}, "run_times": {"this_property": ["Our DFT code, r²SCAN single point (8 atoms, 75 k-points): 4 s on 4 vCPUs (AMD EPYC).", "Our DFT code, HSE06 single point with band energies (8 atoms, 75 k-points, bands at 2 k-points): 25 s on 16 vCPUs (AMD EPYC).", "Our DFT code, r²SCAN single point with band energies (8 atoms, 147 k-points, bands at 4 k-points): 4 s on 4 vCPUs (AMD EPYC).", "Our DFT code, r²SCAN DFPT Γ-point phonons, permittivity and Born charges with their ground state (8 atoms, 5×5×5 k-mesh, further k-points of its own for the field's response): 18 s on 16 vCPUs (AMD EPYC).", "pydefect, finite-size charge corrections, 20 runs: 1 to 3 s each on 4 vCPUs (AMD EPYC), summing to 37 s.", "Its runs, timed or not, include those on the perfect crystal, and any on an element, but not those behind its hull of competing phases."]}}